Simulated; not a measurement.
{"formula": "CuPtTeO6", "space_group": "C2/c", "property": "effective masses", "method": {"name": "r²SCAN without spin–orbit coupling or phonons, as the bare bands' conductivity masses, averaged over each edge's carriers at 300 K", "program": "The DFT code and BoltzTraP2 26.3.1", "known_error": "We have no test on magnets or on bands as narrow as its electrons', whose masses depend strongly on the functional, and whose real carriers often hop as small polarons."}, "notes": ["A carrier's mass is the harmonic mean over directions.", "The distance to the next band is the least at one k-point, among the states within 0.1 eV of the edge.", "The moments are held in their order, which a real crystal may have lost at 300 K. Another order, even of nearly the same energy, can halve or double a heavy mass.", "Coordinates of k are in the reciprocal axes of the conventional cell.", "The remaining notes are on the crystal's structure and ground state.", "r²SCAN binds monovalent Cu in oxides too weakly against divalent Cu and the metal, by about 0.1 eV for each Cu atom in our test against measurement. So it makes Cu₂O unstable against CuO and Cu, though the real one is stable.", "r²SCAN can choose the wrong magnetic order, or give one to a crystal that really has none."], "caution": "Some of these results are doubtful; see the notes after them.", "values": {"electron_mass_mₑ": 3.8, "electron_masses_by_direction_mₑ": {"along b": 2.9, "at 12° from the normal to the bc plane": 3.9, "at 12° from c": 5.6}, "electron_density_of_states_mass_mₑ": 5.6, "effective_density_of_conduction_states_at_300_K_per_cm3": 3.3e+20, "conduction_bottom_at": "zone-boundary point k = (0.5, 0.5, −0.5)", "distance_to_the_next_conduction_band_of_its_spin_eV": 1.68, "hole_mass_mₑ": 2.7, "hole_masses_by_direction_mₑ": {"along b": 2.0, "at 13° from the normal to the ab plane": 2.7, "at 13° from a": 4.5}, "hole_density_of_states_mass_mₑ": 5.2, "effective_density_of_valence_states_at_300_K_per_cm3": 3e+20, "valence_top_at": "near k = (0.09, 0.91, 0.39)", "distance_to_the_next_valence_band_of_its_spin_eV": 0.0}, "structure": {"cell": {"a": 5.277, "b": 8.661, "c": 8.958, "beta": 96.06}, "sites": [["Cu", "4a", 0, 0, 0], ["Pt", "4e", 0, 0.3263, 0.25], ["Te", "4e", 0, 0.6626, 0.25], ["O", "8f", 0.1304, 0.4989, 0.1344], ["O", "8f", 0.1551, 0.1797, 0.6322], ["O", "8f", 0.1687, 0.1675, 0.1272]], "relaxed_in": "r²SCAN", "starting_structure": "a calculated one from the Alexandria database"}, "ground_state": {"method": "r²SCAN", "program": "dft", "energy_above_hull_meV_per_atom": 22, "magnetic_order": "antiferromagnetic"}, "notes_on_the_results": {"notes": ["The gap of these bands, 0.62 eV, is well under HSE06's, 2.54, but HSE06 can overstate the gaps of such compounds, so either may be the nearer.", "The remaining notes are on the crystal's structure and ground state.", "The crystal's relaxation began in space group P-31c with 18 atoms in the primitive cell, and didn't keep that symmetry.", "Against the structure on which the magnetic orders were first compared, the lowest one's relaxation strains the crystal by up to 7.3% and shifts atoms by up to 0.12 Å.", "Without a U, the gap in r²SCAN of a compound with moments on an open d shell can be several times too narrow."]}, "run_times": {"this_property": ["r²SCAN single point with band energies, 6 runs (18 atoms, 196 k-points, spin-polarised): from 22 s (bands at 1 k-point) to 56 s (bands at 320 k-points) on 16 vCPUs (AMD EPYC), summing to 4.3 min.", "BoltzTraP2, band interpolation and Boltzmann transport (18 atoms, 10 bands, 687 irreducible k-points): 16 s on 4 vCPUs (AMD EPYC).", "Together these used 69 vCPU-minutes."]}}